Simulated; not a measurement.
{"formula": "La2FeRuAs2O2", "space_group": "P-4m2", "property": "Mössbauer parameters", "of": {"nucleus": "99Ru"}, "method": {"name": "r²SCAN", "program": "dft", "known_error": "These runs use the DFT code's usual PAW data, as the ground state did."}, "notes": ["The parameters are for atoms at rest. Velocities are for the γ ray of 89.4 keV. The coupling is eQVzz, for the excited level's tabulated quadrupole moment Q of +231 mb (Stone, IAEA, INDC(NDS)-0833, 2021).", "The hyperfine field rests on the calculated magnetic order, leaves out its orbital and dipolar parts, which can be as large, and isn't given as a value. In our tests on two oxides, with parallel spins, it was 0.9 and 2.9 times the measured one.", "The isomer shift is against Ru metal, from the density at the nucleus by a straight line that is fitted to the measured shifts of 11 sites. Four of those are complex ions, which we calculated in salts of our own choice. We haven't compared this nucleus's calculated couplings with measured ones.", "The gradients are those of the magnetic state, whose order, uneven filling of the orbitals or slight distortion can give a site a gradient or an asymmetry that the structure's symmetry forbids.", "The remaining notes are on the crystal's structure and ground state.", "r²SCAN can give a metal moments that are too large, or that the real one lacks, and can choose the wrong order."], "caution": "Some of these results are doubtful; see the notes after them.", "structure": {"cell": {"a": 4.076, "c": 8.727}, "sites": [["La", "2g", 0, 0.5, 0.36], ["Fe", "1a", 0, 0, 0], ["Ru", "1b", 0.5, 0.5, 0], ["As", "2g", 0, 0.5, 0.8492], ["O", "1c", 0.5, 0.5, 0.5], ["O", "1d", 0, 0, 0.5]], "relaxed_in": "r²SCAN", "starting_structure": "a calculated one from the Alexandria database"}, "values": {"sites": {"Ru": {"isomer_shift_mm_per_s": -0.46, "quadrupole_coupling_mm_per_s": 0.18, "Vzz_1e21_V_per_m2": 2.29, "asymmetry": 0, "Vzz_axis": "along c", "contact_hyperfine_field_T": null}}}, "ground_state": {"method": "r²SCAN", "program": "dft", "energy_above_hull_meV_per_atom": 40, "magnetic_order": "antiferromagnetic"}, "notes_on_the_results": {"notes": ["At Ru, a coarser mesh of k-points changes the quadrupole coupling by 0.02 mm/s.", "At Ru the calculation gives a contact hyperfine field of zero.", "By Löwdin's projections in the DFT code, Ru's d orbitals hold 7.52 electrons, and dxy + dx²−y² − (dxz + dyz)/2 − dz² is −0.17, with z along the axis of Vzz. These counts move charge from anions to cations, so they compare only between sites with like neighbours, and to about 0.03 electron. A positive imbalance makes Vzz more positive, but uneven p orbitals, which aren't counted, often outweigh it.", "The remaining notes are on the crystal's structure and ground state.", "The ground state's bands, in r²SCAN, touch or overlap only slightly, and that functional can close a real gap."]}, "run_times": {"this_property": ["r²SCAN single point with electric field gradients (16 atoms, 800 k-points, spin-polarised): 7.3 min on 16 vCPUs (Intel Xeon).", "r²SCAN single point with electric field gradients on a coarser k-mesh as a check (16 atoms, 288 k-points, spin-polarised): 5.3 min on 4 vCPUs (Intel Xeon).", "r²SCAN single point (16 atoms, 147 k-points, spin-polarised): 2.1 min on 4 vCPUs (AMD EPYC).", "Together these used 2.4 vCPU-hours."]}}